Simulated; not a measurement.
{"formula": "Y5Hf", "space_group": "Cmmm", "property": "Bader charges", "method": {"name": "r²SCAN, with Bader's analysis of the density", "program": "our DFT code", "known_error": "In our tests on over 100 crystals, our DFT code's and VASP's mean charges of an element differed by 0.01 e in the median, and by about 0.3 e at most, in perchlorates, where our DFT code's match a calculation with all the electrons."}, "notes": ["A Bader charge is not an oxidation state: in a salt it's usually smaller, and in an alloy it also counts how the atoms share the space.", "Our own script averages the atoms' charges, and gives any maximum of the density on a bond between two like atoms of a non-metal or metalloid to those atoms.", "The values leave out spin–orbit coupling.", "The remaining notes are on the crystal's structure and ground state.", "r²SCAN can give a metal moments that are too large, or that the real one lacks, and can choose the wrong order."], "caution": "Some of these results are doubtful; see the notes after them.", "values": {"mean_charges_e": null}, "structure": {"cell": {"a": 4.969, "b": 14.978, "c": 4.991}, "sites": [["Y", "2a", 0, 0, 0], ["Y", "4i", 0, 0.3407, 0], ["Y", "4j", 0, 0.1581, 0.5], ["Hf", "2c", 0.5, 0, 0.5]], "relaxed_in": "r²SCAN", "starting_structure": "a calculated one from the Alexandria database"}, "ground_state": {"method": "r²SCAN", "program": "our DFT code", "energy_above_hull_meV_per_atom": 162, "magnetic_order": "ferromagnetic", "kind_of_order_is_decided_in_this_method": false}, "notes_on_the_results": {"notes": ["A run for this analysis departs from the ground state's: a moment differs by 0.53 μB. So one of the two isn't converged, or they are in different states. For that reason its figures, which follow, don't count as the crystal's values.", "Bader charges, in e, as each element's mean: Y +0.51 and Hf −2.55.", "The atoms' regions have mean volumes, in Å³, of: Y 27.0 and Hf 50.5.", "The remaining notes are on the crystal's structure and ground state.", "The magnetic order is undecided, since the lowest states are too close to rank with confidence."]}, "run_times": {"this_property": ["Our DFT code, r²SCAN single point with Bader charges, 2 runs (6 atoms, 640 k-points, spin-polarised): 30 to 70 s each on 16 vCPUs."]}}